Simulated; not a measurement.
{"formula": "MgSnP2O7", "space_group": "P-1", "property": "orbital make-up of the electronic states", "method": {"name": "r²SCAN, with Löwdin's projections of the states", "program": "our DFT code", "known_error": "In our tests on 61 crystals, our DFT code and VASP agreed within 0.05 eV on a centre and 1 point on a share nine times in ten, but another choice of orbitals often changes a share by 10 to 60% of itself, and typically moves a centre by 0.1 eV, or by 0.3 for an early metal's d and 0.7 for a metal's p."}, "notes": ["Our DFT code projects the states on free atoms' orbitals, made orthogonal by Löwdin's method, and our own script averages over energy, so counts and shares are approximate.", "A shell's centre is the mean energy of the middle 80% of its filled states, over all its element's atoms, and its marks are the means around their 10% and 90% points. Its count includes its share of the bonds, so a formally empty shell has one too.", "Energies are from the valence-band top, and states are counted down to −12 eV, or −17 for Sn 5s. A shell may have gaps between its marks, so its centre is a mean and needn't be a level. Weight in a distant band can pull a mark far out, and the centre too.", "The shares of the highest filled and the lowest empty state are means over any states that are degenerate with them. Those within 0.3 eV can differ, since a flatter band nearby can outweigh that state.", "The rest of the states lies in shells that aren't named, such as most elements' outer s, or in no orbital, as between the atoms. Most metals' empty p shells aren't projected on, so their neighbours' counts and shares take in part of that weight.", "These states are calculated without spin–orbit coupling, which would split Sn 5p.", "The remaining notes are on the crystal's structure and ground state.", "The gap in r²SCAN is typically 20 to 30% too narrow, by our tests."], "caution": "Some of these results are doubtful; see the notes after them.", "structure": {"cell": {"a": 6.599, "b": 6.617, "c": 6.854, "alpha": 83.24, "beta": 87.95, "gamma": 65.54}, "sites": [["Mg", "2i", 0.1779, 0.3839, 0.1766], ["Sn", "2i", 0.3912, 0.7449, 0.3476], ["P", "2i", 0.1637, 0.1747, 0.635], ["P", "2i", 0.2616, 0.7558, 0.8855], ["O", "2i", 0.0621, 0.6371, 0.3425], ["O", "2i", 0.1221, 0.6182, 0.9149], ["O", "2i", 0.136, 0.9456, 0.7075], ["O", "2i", 0.2354, 0.1528, 0.4208], ["O", "2i", 0.2574, 0.8765, 0.0618], ["O", "2i", 0.3373, 0.1798, 0.7713], ["O", "2i", 0.5011, 0.3748, 0.1825]], "relaxed_in": "r²SCAN", "starting_structure": "a calculated one from the Alexandria database"}, "values": {"filled_shells": {"Sn 5s": {"electrons_per_atom": 1.7, "centre_eV": -3.62, "lower_mark_eV": -8.7, "upper_mark_eV": -0.1}, "Sn 5p": {"electrons_per_atom": 1.0, "centre_eV": -4.48, "lower_mark_eV": -8.0, "upper_mark_eV": -0.8}, "P 3p": {"electrons_per_atom": 1.1, "centre_eV": -6.84, "lower_mark_eV": -10.2, "upper_mark_eV": -4.1}, "O 2p": {"electrons_per_atom": 5.1, "centre_eV": -4.46, "lower_mark_eV": -8.1, "upper_mark_eV": -2.2}}, "shares_within_0.3_eV_of_the_valence_band_top_percent": {"Sn 5s": 52, "O 2p": 36, "Sn 5p": 7, "P 3p": 1, "the rest": 4}, "shares_within_0.3_eV_of_the_conduction_band_bottom_percent": {"Sn 5p": 68, "O 2p": 10, "Sn 5s": 6, "P 3p": 2, "the rest": 14}, "shares_of_the_highest_filled_state_percent": {"Sn 5s": 50, "O 2p": 38, "Sn 5p": 7, "P 3p": 1, "the rest": 4}, "shares_of_the_lowest_empty_state_percent": {"Sn 5p": 65, "O 2p": 11, "Sn 5s": 6, "P 3p": 5, "the rest": 13}}, "ground_state": {"method": "r²SCAN", "program": "our DFT code", "energy_above_hull_meV_per_atom": 53, "magnetic_order": "none"}, "notes_on_the_results": {"notes": ["What a shell has below the lowest energy that is counted, as in the 2s bands of N, O and F, is left out, so its count can be short. That limit may run through a band here, so the marks and centres of P 3p may depend on it.", "The remaining notes are on the crystal's structure and ground state.", "Another structure of this formula, one from the Materials Project in space group P2_1/c, lies 17 meV per atom below the crystal."]}, "run_times": {"this_property": ["Our DFT code, r²SCAN single point with density of states (22 atoms, 80 k-points, 720-point k-mesh for the density of states): 72 s on 16 vCPUs (Intel Xeon)."]}}